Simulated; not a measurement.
{"formula": "FeTaO4", "space_group": "P2/c", "property": "dielectric response", "method": {"name": "r²SCAN+U (U = 2.5 eV on Fe) finite displacements for the vibrations and the Born charges, by forces and Berry phases, and HSE06 perturbation theory for the electronic permittivity, at 0 K, in its magnetic order", "program": "dft", "known_error": "In our tests of this method on magnetic insulators in which HSE06 gave a value, most of them with a U, the electronic permittivity was typically 5% from the measured one (12 crystals, whose mean errors reached 10%), and the static one typically 7% (15, many measured at room temperature, whose mean errors reached 21%)."}, "notes": ["Perturbation theory here doesn't take r²SCAN with spin, so the electronic permittivity is HSE06's, on the same structure.", "The indices and the reflectance, at normal incidence, hold well below the gap and above the vibrations, and the polarisability is by Clausius and Mossotti's relation. A single permittivity is a mean over directions, and the single index and the reflectance follow from the mean electronic permittivity. The principal indices are listed lowest first, and the birefringence is their spread.", "Tensors have x along a and y in the plane of a and b, and a Born tensor is that of the atom at its site's listed position, with a row for each direction of the field. An element's sites are numbered in the structure's order.", "The listed frequencies are harmonic, at Γ and transverse, with each degenerate set given once. Stability away from Γ wasn't calculated.", "The values leave out spin–orbit coupling.", "The remaining notes are on the crystal's structure and ground state.", "In our tests on oxides, the gap in r²SCAN with a U missed measured ones by 0.5 eV on average, and was about as often too wide as too narrow.", "r²SCAN+U can choose the wrong magnetic order, or give one to a crystal that really has none."], "values": {"static_permittivity": 25.8, "electronic_permittivity": 5.21, "ionic_permittivity": 20.6, "refractive_index": 2.28, "principal_refractive_indices": [2.219, 2.296, 2.329], "birefringence": 0.109, "reflectance_below_the_gap": 0.153, "electronic_polarisability_Å3_per_formula_unit": 9.15, "static_permittivity_tensor": [[25.9, 0, -2.0], [0, 22.0, 0], [-2.0, 0, 29.6]], "electronic_permittivity_tensor": [[5.37, 0, -0.07], [0, 4.93, 0], [-0.07, 0, 5.32]], "born_charges_e": [{"site": "Fe", "mean": 4.27, "tensor": [[4.61, 0, 0.2], [0, 3.98, 0], [0.07, 0, 4.23]]}, {"site": "Ta", "mean": 6.68, "tensor": [[6.42, 0, -0.51], [0, 6.29, 0], [-0.33, 0, 7.32]]}, {"site": "O1", "mean": -2.71, "tensor": [[-2.96, -1.38, 1.1], [-1.3, -2.6, 0.41], [1.04, 0.31, -2.56]]}, {"site": "O2", "mean": -2.77, "tensor": [[-2.56, -0.84, -0.95], [-0.83, -2.54, 0.33], [-0.91, 0.53, -3.22]]}], "infrared_active_frequencies_cm-1": [199, 218, 228, 235, 266, 278, 338, 351, 443, 452, 484, 533, 581, 611, 772], "permittivity_that_each_adds": [1.73, 0.92, 3.54, 0.09, 4.39, 4.43, 1.2, 0.1, 0.67, 1.96, 0.07, 0.29, 1.1, 0.05, 0.05], "other_optical_frequencies_cm-1": [113, 130, 157, 215, 220, 267, 305, 327, 341, 375, 398, 427, 479, 514, 608, 624, 668, 822], "highest_polar_longitudinal_frequency_cm-1": 828}, "structure": {"cell": {"a": 4.654, "b": 5.629, "c": 5.013, "beta": 90.14}, "sites": [["Fe", "2e", 0, 0.165, 0.25], ["Ta", "2f", 0.5, 0.6782, 0.25], ["O", "4g", 0.2316, 0.1159, 0.9153], ["O", "4g", 0.2755, 0.3873, 0.4228]], "relaxed_in": "r²SCAN+U (U = 2.5 eV on Fe)", "starting_structure": "a calculated one from the Alexandria database"}, "ground_state": {"method": "r²SCAN+U", "program": "dft", "energy_above_hull_meV_per_atom": 0, "magnetic_order": "antiferromagnetic"}, "notes_on_the_results": {"notes": ["Of the 20.6 that the ions add to the mean permittivity, 4.43 comes from the vibration at 278 cm⁻¹ (kinetic energy 79% O and 13% Fe), 4.39 from that at 266 cm⁻¹ (48% O and 44% Fe) and 3.54 from that at 228 cm⁻¹ (80% O and 14% Fe). The lowest vibration that adds 0.1 or more is at 199 cm⁻¹ (38% Fe, 34% Ta and 28% O), and adds 1.73. The polar vibrations' mean frequency, weighted by what each adds and taken over inverse squares, is 270 cm⁻¹.", "The lowest optical vibration's kinetic energy is 89% Ta, and the highest one's 99% O.", "The structure's symmetry forbids piezoelectricity.", "For comparison, the crystal was relaxed again and calculated wholly in PBEsol, with a U of 3.5 eV on Fe. Its volume there is 0.5% smaller. Its gap on the k-mesh is then 2.00 eV. That gives a mean electronic permittivity of 6.69 and a static one of 28.9, with the lowest vibration at 110 cm⁻¹. That relaxation, and any run in PBEsol with phonons or Berry phases, count in this record's times, but not in its values."]}, "run_times": {"this_property": ["r²SCAN+U finite-difference Γ-point phonons with their ground state (24 atoms, 75 k-points, spin-polarised): 8.3 min on 16 vCPUs (AMD EPYC).", "r²SCAN+U single point with Berry-phase polarisation, 19 runs (24 atoms, 120 k-points, spin-polarised): 19 to 40 s each on 16 vCPUs (AMD EPYC), summing to 11 min.", "HSE06 single point (24 atoms, 18 k-points, spin-polarised): 30 s on 16 vCPUs (AMD EPYC).", "HSE06 DFPT permittivity and Born charges with their ground state (24 atoms, 18 k-points, further k-points of its own for the field's response, spin-polarised): 4.5 min on 32 vCPUs (AMD EPYC).", "PBEsol+U single point (24 atoms, 36 k-points, spin-polarised): 17 s on 4 vCPUs (AMD EPYC).", "PBEsol+U single point (24 atoms, 150 k-points, spin-polarised): 25 s on 16 vCPUs (Intel Xeon).", "PBEsol+U relaxation (24 atoms, 36 k-points, spin-polarised, 6 steps): 12 s on 16 vCPUs (AMD EPYC).", "PBEsol+U single point with band energies, 3 runs (24 atoms, 150 k-points, spin-polarised): from 22 s (bands at 45 k-points) to 37 s (bands at 90 k-points) on 16 vCPUs (AMD EPYC), summing to 86 s.", "PBEsol+U DFPT Γ-point phonons, permittivity and Born charges with their ground state (24 atoms, 75 k-points, further k-points of its own for the field's response, spin-polarised): 2.9 min on 16 vCPUs (AMD EPYC).", "Together these used 9.0 vCPU-hours."]}}